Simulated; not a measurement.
{"formula": "Ca2Pd3AuIn2", "space_group": "P3m1", "property": "core-level shift in X-ray photoemission", "of": {"line": "In 3d", "reference": "indium, in space group 139"}, "method": {"name": "r²SCAN without spin–orbit coupling, with a core electron lifted to the Fermi level on one atom in a supercell of 32 atoms, and the valence electrons relaxed (ΔSCF). Our own script subtracts the reference crystal's result", "program": "VASP 6.6.1", "known_error": "In our tests on 43 lines of metals it missed the measured shifts by 0.3 eV on average, and Pd's and Pt's in intermetallics were about 0.6 too high."}, "notes": ["The sites of In are numbered as the structure lists them, and a value without a site is the mean over its atoms.", "A positive shift is a higher binding energy than the reference's. The initial-state part is from the level's depth in the ground state, and the screening part is positive where the hole is screened less well than in the reference. Satellites, vibrations and surfaces are left out.", "The level's depth is from the crystal's own cell, and the screening part from two runs of the supercell with the same settings, with the hole and without. There the hole's atom is a species of its own, and the others may have softer PAW files.", "The reference was calculated at its measured structure."], "values": {"binding_energy_from_the_fermi_level_eV": 443.67, "binding_energy_shift_eV": -0.23, "initial_state_part_eV": -0.24, "screening_part_eV": 0.01, "binding_energy_from_the_fermi_level_by_site_eV": {"In1": 443.61, "In2": 443.74}, "binding_energy_shift_by_site_eV": {"In1": -0.29, "In2": -0.16}, "initial_state_part_by_site_eV": {"In1": -0.32, "In2": -0.16}, "screening_part_by_site_eV": {"In1": 0.03, "In2": -0.01}, "counted_from": "the Fermi level", "reference_counted_from": "the Fermi level"}, "structure": {"cell": {"a": 4.62, "c": 9.059}, "sites": [["Ca", "1a", 0, 0, 0], ["Ca", "1b", "1/3", "2/3", 0.4947], ["Pd", "1a", 0, 0, 0.3274], ["Pd", "1a", 0, 0, 0.6617], ["Pd", "1b", "1/3", "2/3", 0.1679], ["Au", "1b", "1/3", "2/3", 0.8384], ["In", "1c", "2/3", "1/3", 0.2492], ["In", "1c", "2/3", "1/3", 0.7321]], "relaxed_in": "r²SCAN", "starting_structure": "a calculated one from the Open Quantum Materials Database"}, "ground_state": {"method": "r²SCAN", "program": "our DFT code", "energy_above_hull_meV_per_atom": 35, "magnetic_order": "none"}, "run_times": {"this_property": ["VASP, r²SCAN ground state with its core levels, 2 runs: 42 s (1 atom, 20×20×20 k-mesh) and 3.5 min (8 atoms, 576 k-points) on 16 vCPUs (AMD EPYC).", "VASP, r²SCAN ΔSCF core-level binding energy from a ground state and a core-hole run, 3 runs: from 4.8 min (27 atoms, 75 k-points) to 8.1 min (32 atoms, 48 k-points) on 16 vCPUs (AMD EPYC), summing to 21 min.", "Together these used 6.7 vCPU-hours.", "Its runs, timed or not, include those on its reference."]}}